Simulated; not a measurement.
{"formula": "C15H10F2O", "space_group": "P-1", "property": "spin–orbit splittings at the band edges", "method": {"name": "r²SCAN with spin–orbit coupling", "program": "dft", "known_error": "In our tests on 11 semiconductors with no atom heavier than tellurium, r²SCAN's split-off energies were typically 5% under the measured ones (in Carrier and Wei, arXiv:cond-mat/0403409), while its gaps are usually too narrow, and its spin splittings have had only one test against measurement (Sakano et al., arXiv:1205.3005)."}, "notes": ["The bands, and so the gap, were made self-consistent with spin–orbit coupling, with no atom moved.", "The crystal has an inversion, which with time reversal keeps every level twofold, so no band's spins are split.", "Coordinates of k are in the reciprocal axes of the conventional cell.", "The remaining notes are on the crystal's structure and ground state.", "In a crystal of molecules, the gap in r²SCAN+rVV10 was typically 35 to 45% narrower than by G₀W₀ in our tests."], "structure": {"cell": {"a": 5.989, "b": 7.012, "c": 13.17, "alpha": 95.93, "beta": 93.88, "gamma": 99.87}, "sites": [["C", "2i", 0.0132, 0.3168, 0.3014], ["C", "2i", 0.0401, 0.7341, 0.6017], ["C", "2i", 0.0532, 0.1871, 0.8981], ["C", "2i", 0.0736, 0.2135, 0.7959], ["C", "2i", 0.1232, 0.2575, 0.5765], ["C", "2i", 0.1407, 0.3065, 0.4809], ["C", "2i", 0.1551, 0.7231, 0.7786], ["C", "2i", 0.2452, 0.2218, 0.9673], ["C", "2i", 0.2629, 0.8223, 0.588], ["C", "2i", 0.2872, 0.2757, 0.7618], ["C", "2i", 0.3205, 0.307, 0.6531], ["C", "2i", 0.3758, 0.8113, 0.7683], ["C", "2i", 0.4218, 0.8593, 0.6714], ["C", "2i", 0.459, 0.2838, 0.9343], ["C", "2i", 0.4793, 0.3113, 0.8324], ["H", "2i", 0.0362, 0.8178, 0.4015], ["H", "2i", 0.0784, 0.8129, 0.2564], ["H", "2i", 0.1133, 0.8587, 0.0757], ["H", "2i", 0.1835, 0.3891, 0.2906], ["H", "2i", 0.2265, 0.2047, 0.0473], ["H", "2i", 0.3033, 0.3849, 0.4628], ["H", "2i", 0.3135, 0.8604, 0.5143], ["H", "2i", 0.3558, 0.6392, 0.1943], ["H", "2i", 0.3915, 0.6857, 0.0115], ["H", "2i", 0.5042, 0.8448, 0.8324], ["O", "2i", 0.4883, 0.6277, 0.3707], ["F", "2i", 0.1025, 0.6746, 0.8717], ["F", "2i", 0.3661, 0.0496, 0.3408]], "relaxed_in": "r²SCAN+rVV10", "starting_structure": "a measured one from the Crystallography Open Database"}, "values": {"r²SCAN_gap_without_the_coupling_eV": 2.14, "r²SCAN_gap_with_the_coupling_eV": 2.14, "valence_top_at": "zone-boundary point k = (0.5, 0, −0.5)", "conduction_bottom_at": "zone-boundary point k = (0, 0, 0.5)", "valence_spin_splitting_meV": 0, "valence_spin_splitting_coefficient_α_eV_Å": 0, "conduction_spin_splitting_meV": 0, "conduction_spin_splitting_coefficient_α_eV_Å": 0}, "ground_state": {"method": "r²SCAN+rVV10", "program": "dft", "energy_above_hull_meV_per_atom": 247, "magnetic_order": "none"}, "notes_on_the_results": {"notes": ["Without the coupling, neither edge is a threefold level that lies clear of the other bands, so no split-off energy is given.", "The remaining notes are on the crystal's structure and ground state.", "Its volume ends 11% smaller and its cell's b ends 7% shorter than in the measured structure from which it began. The calculation leaves out thermal and zero-point expansion."]}, "run_times": {"this_property": ["r²SCAN single point, 2 runs (56 atoms): 7 s (24 k-points) and 16 s (80 k-points) on 16 vCPUs (AMD EPYC).", "r²SCAN single point with band energies, 2 runs (56 atoms, 24 k-points): 15 s (bands at 37 k-points) and 28 s (bands at 81 k-points) on 16 vCPUs.", "r²SCAN+SOC single point with band energies (56 atoms, 24 k-points, with a search for the band edges over many further k-points): 63 s on 16 vCPUs (Intel Xeon).", "Together these used 34 vCPU-minutes."]}}